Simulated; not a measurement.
{"formula": "Sr2Pt2Sn", "space_group": "C2/c", "property": "Mössbauer parameters", "of": {"nucleus": "119Sn"}, "method": {"name": "r²SCAN", "program": "dft", "known_error": "In our tests its isomer shifts missed 27 measured ones by 0.12 mm/s on average, and its splittings were typically a quarter off, and too large for tin(II)."}, "notes": ["The parameters are for atoms at rest. Velocities are for the γ ray of 23.87 keV. The splitting has the sign of eQVzz, for the excited level's tabulated quadrupole moment Q of −132 mb (Stone, IAEA, INDC(NDS)-0833, 2021).", "The isomer shift is against CaSnO₃ or SnO₂, from the density at the nucleus by a straight line that is fitted to the measured shifts of 27 sites. How well it ranks similar crystals hasn't been tested.", "Spin–orbit coupling is left out, which can move the gradients at and beside Pt and Sn. In our tests it moved some heavy elements' by next to nothing, and Bi's in Bi₂Se₃ by over half."], "values": {"sites": {"Sn": {"isomer_shift_mm_per_s": 1.75, "quadrupole_splitting_mm_per_s": -0.2, "Vzz_1e21_V_per_m2": 2.29, "asymmetry": 0.52, "Vzz_axis": "at 51° to its shortest bond (to Pt)"}}}, "structure": {"cell": {"a": 10.184, "b": 5.981, "c": 8.441, "beta": 102.8}, "sites": [["Sr", "8f", 0.1491, 0.1386, 0.1481], ["Pt", "8f", 0.1344, 0.3652, 0.4985], ["Sn", "4e", 0, 0.6283, 0.25]], "relaxed_in": "r²SCAN", "starting_structure": "a calculated one, made by putting other elements into a structure from the Materials Project or the Crystallography Open Database and relaxing it with the learned potential PET-OMat"}, "ground_state": {"method": "r²SCAN", "program": "dft", "energy_above_hull_meV_per_atom": 0, "magnetic_order": "none"}, "notes_on_the_results": {"notes": ["By Löwdin's projections, Sn's valence shell holds 1.33 s and 2.90 p electrons, of which the p orbital along the axis of Vzz holds 0.95 electrons, and the two across it 0.98 each on average. These counts move charge from anions to cations, so they compare only between sites with like neighbours, and to about 0.03 electron. In our tests an imbalance of under 0.2 electron followed the gradient poorly. In a few test crystals an s electron was worth about +3.6 mm/s of shift, and a p electron −0.4."]}, "run_times": {"this_property": ["r²SCAN single point with electric field gradients, 2 runs (10 atoms): 22 s (784 k-points) and 36 s (1,568 k-points) on 16 vCPUs (AMD EPYC).", "r²SCAN single point (10 atoms, 405 k-points): 16 s on 16 vCPUs (AMD EPYC).", "Together these used 20 vCPU-minutes."]}}